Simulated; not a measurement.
{"formula": "PaCrAl", "space_group": "C2/m", "property": "plasma frequency and Fermi velocity", "method": {"name": "r²SCAN", "program": "The DFT code and BoltzTraP2 26.3.1", "known_error": "In our tests on 28 metals, its plasma frequencies missed the measured ones by 13% in the median and were mostly too high, most of all in the magnets Fe and FeSn, at 1.7 and 2.6 times the measured."}, "notes": ["BoltzTraP2 interpolated the bands from 1434 irreducible k-points. The sums over the Fermi surface are at 300 K, without spin–orbit coupling. The plasma frequency is Drude's, unscreened. All electrons are taken to have one mean free path λ, which isn't calculated. Correlations that make electrons heavier are left out.", "In reality an actinide's 5f bands are much changed by spin–orbit coupling and by correlation, which are left out, so these figures are only a rough guide wherever those bands reach the Fermi level.", "The remaining notes are on the crystal's structure and ground state.", "Few compounds of Pa have been made, so a missing competing phase is likelier than usual.", "r²SCAN puts the magnetic metals Cr, Fe and Co too low in energy beside many of their compounds, so one that has been made can seem unstable, most of all where that element is among its competing phases.", "DFT can miss strong correlation in the 5f bands of protactinium, so the real states at the Fermi level may be quite different."], "values": {"plasma_frequency_eV": 3.03, "rms_fermi_velocity_1e5_m_per_s": 2.8, "resistivity_times_mean_free_path_1e-16_ohm_m2": 16.3, "lowest_plasma_frequency_eV": 2.33, "highest_plasma_frequency_eV": 3.91, "resistivity_times_mean_free_path_along_best_axis_1e-16_ohm_m2": 11.0, "resistivity_times_mean_free_path_along_worst_axis_1e-16_ohm_m2": 23.4}, "structure": {"cell": {"a": 10.832, "b": 4.525, "c": 4.642, "beta": 101.5}, "sites": [["Pa", "4i", 0.1321, 0, 0.3048], ["Cr", "4i", 0.1921, 0, 0.8751], ["Al", "4i", 0.4215, 0, 0.2135]], "relaxed_in": "r²SCAN", "starting_structure": "a calculated one from the Open Quantum Materials Database"}, "ground_state": {"method": "r²SCAN", "program": "dft", "energy_above_hull_meV_per_atom": 106, "magnetic_order": "none"}, "notes_on_the_results": {"notes": ["The plasma frequency is 3.91 eV at 2° from c, 2.62 at 2° from the normal to the bc plane and 2.33 along b, with a root mean square of 3.03. On their own k-mesh, these sums have 0.83 states per eV and atom at the Fermi level.", "The resistivity times λ is 11.0 × 10⁻¹⁶ Ω m² at 4° from the normal to the ab plane, 19.5 at 4° from a and 23.4 along b, with a harmonic mean of 16.3."]}, "run_times": {"this_property": ["r²SCAN single point with band energies (6 atoms, 420 k-points, bands at 201 k-points): 10 s on 4 vCPUs (AMD EPYC).", "r²SCAN single point with band energies, 4 runs (6 atoms, 420 k-points): from 7 s (bands at 320 k-points) to 32 s (bands at 550 k-points) on 16 vCPUs, summing to 60 s.", "BoltzTraP2, band interpolation and Boltzmann transport, 3 runs (6 atoms, 5 bands): from 3 s (201 irreducible k-points) to 10 s (1,434 irreducible k-points) on 4 vCPUs (Intel Xeon), summing to 17 s.", "Together these used 18 vCPU-minutes."]}}